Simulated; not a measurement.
{"formula": "Ti5Si", "space_group": "R32", "property": "dilute substitutional solute", "of": {"solute": "La"}, "method": {"name": "r²SCAN supercell, relaxed in a fixed cell and corrected for its strain", "program": "dft", "known_error": "In pure non-magnetic metals, plain r²SCAN missed 22 measured heats of solution by 0.13 eV on average and up to 0.5, 32 changes of volume by 0.6 Å³ and up to 3.8, with transition metals' the worst, and 18 bindings with a vacancy by 0.07 eV and up to 0.2, and all three heats at saturation were 0.3 to 0.7 eV too high; no compound was checked."}, "notes": ["One atom of La took the place of one of Si or Ti in a supercell of 48 atoms that repeats every 10.1 Å, and the atoms were relaxed in the fixed cell. Each of three unlike sites was calculated.", "An element's sites are numbered in the order in which the structure lists them."], "values": {"replaces": "Si", "heat_of_solution_from_its_element_eV": 2.12, "chemical_potential_of_the_replaced_atom_for_that_heat_from_its_element_eV": -2.14, "heat_of_solution_at_saturation_eV": 2.12, "change_of_volume_Å3_per_solute_atom": 17.6}, "structure": {"cell": {"a": 5.033, "c": 13.266}, "sites": [["Ti", "6c", 0, 0, 0.1511], ["Ti", "9d", 0.6038, 0, 0], ["Si", "3b", 0, 0, 0.5]], "relaxed_in": "r²SCAN", "starting_structure": "a calculated one from the Materials Project"}, "ground_state": {"method": "r²SCAN", "program": "dft", "energy_above_hull_meV_per_atom": 53, "magnetic_order": "none"}, "notes_on_the_results": {"notes": ["Its heat of solution on Si is 2.12 eV, counted from double hcp La (space group P6_3/mmc). By these energies the host lies above a mixture of other phases, and so can't grow in equilibrium. The conditions that those would set stand in for its growth, with a chemical potential, counted from the element at 0 K, of −2.14 eV for Si. The heat would be 2.15 eV on Ti1 and 2.36 eV on Ti2. None of the compounds of La that were calculated would form first in that growth, so the heat at saturation is the same. The higher the heat at saturation, the less dissolves. The host lies 53 meV per atom above its competing phases of other formulas, and is taken as level with them for the chemical potentials, which is a convention: setting them by the host and some of those phases could move a heat by many times that much.", "With the La on Si, relaxing moves the nearest atoms: 12 Ti by 0.14 Å outwards. The La stays on the site, and as nearest neighbours has 12 Ti at 2.84 to 3.05 Å. By the cell's stress and the host's bulk modulus, each atom of La would swell the crystal by 17.6 Å³, or 109% of a mean atom's volume. For the fixed cell's strain, 0.11 eV has been taken off its energy there. For a large misfit, larger cells changed the heats by up to 0.2 eV in our three tests, and may change them by more. The La itself has next to no moment. The cell has a net moment of 3.00 μB. The host's largest moments, up to 0.36 μB, are on 6 Ti at 2.9 Å from the solute's site. The heat is that of this magnetic state, though a real metal may screen such moments, and the functional may overstate them.", "On Ti1 the La would change the volume by +13.9 Å³, and has 9 Ti at 2.86 to 3.09 Å and 3 Si at 3.08 Å. On Ti2 it would change the volume by +12.3 Å³, and has 8 Ti at 2.74 to 3.01 Å and 2 Si at 2.90 Å.", "No site between the atoms was calculated. Each cell was relaxed again after the La had been pushed 0.3 Å off its place, so that no symmetry could hold it. That gained no more than 0.02 eV. A lower form may still have been missed. Zero-point motion and the entropy of vibrations are left out."]}, "run_times": {"this_property": ["Choice of a supercell: 3 s on 16 vCPUs (AMD EPYC).", "r²SCAN single point, 3 runs (6 atoms, 12×12×12 k-mesh): 28 to 46 s each on 4 vCPUs (Intel Xeon), summing to 1.7 min.", "r²SCAN single point, 6 runs (48 atoms): from 48 s (25 k-points, spin-polarised) to 4.2 min (6×6×6 k-mesh) on 16 vCPUs, summing to 12 min.", "r²SCAN relaxation in a fixed cell, 10 runs (48 atoms, 25 k-points): from 25 s (8 steps) to 7.5 min (spin-polarised, 9 steps) on 16 vCPUs, summing to 19 min.", "Together these used 8.2 vCPU-hours.", "Its runs, timed or not, include those on the perfect crystal, but not any shared ones behind its elements' energies and its competing phases."]}}